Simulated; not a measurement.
{"formula": "CaTi(SO4)3", "space_group": "R3c", "property": "electronic permittivity and Born charges", "method": {"name": "HSE06 perturbation theory, with the ions held, on the structure from r²SCAN", "program": "dft", "known_error": "In our tests of HSE06 on 19 crystals without moments, the electronic permittivity was typically 2% from the measured one, and at worst 35% too low."}, "notes": ["The indices and the reflectance, at normal incidence, hold well below the gap and above the vibrations, and the polarisability is by Clausius and Mossotti's relation. A single permittivity is a mean over directions, and the single index and the reflectance follow from the mean electronic permittivity. The principal indices are listed lowest first, and the birefringence is their spread.", "Tensors have x along a and y in the plane of a and b, and a Born tensor is that of the atom at its site's listed position, with a row for each direction of the field. An element's sites are numbered in the structure's order.", "The structure's stability wasn't tested in HSE06.", "The remaining notes are on the crystal's structure and ground state.", "The gap in r²SCAN is typically 20 to 30% too narrow, by our tests."], "values": {"electronic_permittivity": 2.74, "refractive_index": 1.66, "principal_refractive_indices": [1.654, 1.654, 1.661], "birefringence": 0.007, "reflectance_below_the_gap": 0.061, "electronic_polarisability_Å3_per_formula_unit": 21.8, "electronic_permittivity_tensor": [[2.73, 0, 0], [0, 2.73, 0], [0, 0, 2.76]], "born_charges_e": [{"site": "Ca", "mean": 2.66, "tensor": [[2.75, 0.04, 0], [-0.04, 2.75, 0], [0, 0, 2.48]]}, {"site": "Ti", "mean": 6.09, "tensor": [[5.93, -0.94, 0], [0.94, 5.93, 0], [0, 0, 6.4]]}, {"site": "S", "mean": 4.41, "tensor": [[3.48, 0.15, -0.18], [-0.13, 5.32, 1.55], [-0.32, 1.43, 4.45]]}, {"site": "O1", "mean": -1.45, "tensor": [[-1.49, 0.39, 0.43], [0.36, -1.12, -0.28], [0.29, -0.29, -1.73]]}, {"site": "O2", "mean": -1.5, "tensor": [[-1.66, 0.56, -0.17], [0.6, -1.67, 0.49], [-0.26, 0.63, -1.17]]}, {"site": "O3", "mean": -2.26, "tensor": [[-1.13, 0.76, 0.43], [0.87, -3.73, -1.69], [0.58, -1.85, -1.91]]}, {"site": "O4", "mean": -2.12, "tensor": [[-1.14, -0.49, -0.53], [-0.67, -2.63, -1.84], [-0.69, -1.63, -2.59]]}]}, "structure": {"cell": {"a": 8.645, "c": 23.01}, "sites": [["Ca", "6a", 0, 0, -0.0001], ["Ti", "6a", 0, 0, 0.2135], ["S", "18b", 0.0842, 0.3671, 0.282], ["O", "18b", 0.0292, 0.207, 0.5674], ["O", "18b", 0.0299, 0.2696, 0.9712], ["O", "18b", 0.1026, 0.21, 0.2629], ["O", "18b", 0.2201, 0.4518, 0.3302]], "relaxed_in": "r²SCAN", "starting_structure": "a calculated one from the Materials Project"}, "ground_state": {"method": "r²SCAN", "program": "dft", "energy_above_hull_meV_per_atom": 0, "magnetic_order": "none"}, "run_times": {"this_property": ["HSE06 single point (34 atoms, 2×2×2 k-mesh): 18 s on 16 vCPUs (AMD EPYC).", "HSE06 DFPT permittivity and Born charges with their ground state (34 atoms, 2×2×2 k-mesh, further k-points of its own for the field's response): 82 s on 16 vCPUs (AMD EPYC).", "Together these used 27 vCPU-minutes."]}}